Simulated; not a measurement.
{"formula": "MgAl2Te3Se", "space_group": "P1", "property": "electric field gradients and quadrupole couplings", "method": {"name": "r²SCAN+rVV10", "program": "dft", "known_error": "In our tests on 74 crystals, 83 quadrupole couplings of various elements lay typically 10% from the measured ones, and within 25% four times in five, though small ones can be far off."}, "notes": ["The gradients are for atoms at rest. Vzz is the tensor's principal value of largest size. A coupling is the size of eQVzz/h, for the isotope's tabulated quadrupole moment Q (Stone, IAEA, INDC(NDS)-0833, 2021). A site's number counts its element's sites in the structure's order.", "Spin–orbit coupling is left out, which can move the gradients at and beside Te. In our tests it moved some heavy elements' by next to nothing, and Bi's in Bi₂Se₃ by over half.", "The remaining notes are on the crystal's structure and ground state.", "The gap in r²SCAN+rVV10 is typically 20 to 30% too narrow, by our tests.", "With spin–orbit coupling a gap in r²SCAN+rVV10 is usually too narrow, so it needn't be nearer the real one than the gap without."], "caution": "Some of these results are doubtful; see the notes after them.", "structure": {"cell": {"a": 6.065, "b": 6.126, "c": 7.12, "alpha": 115.15, "beta": 113.92, "gamma": 90.99}, "sites": [["Mg", "1a", 0, 0, 0], ["Al", "1a", 0.5259, 0.5261, 0.0039], ["Al", "1a", 0.7603, 0.286, 0.5198], ["Te", "1a", 0.1463, 0.1438, 0.7357], ["Te", "1a", 0.4037, 0.8854, 0.2825], ["Te", "1a", 0.9043, 0.4293, 0.2813], ["Se", "1a", 0.6249, 0.6222, 0.7473]], "relaxed_in": "r²SCAN+rVV10", "starting_structure": "a calculated one from the Open Quantum Materials Database"}, "values": {"sites": {"Mg": {"Vzz_1e21_V_per_m2": 0.46, "asymmetry": 0.83, "isotope": "25Mg", "quadrupole_coupling_size_MHz": 2.21, "highest_NQR_line_MHz": 0.601}, "Al1": {"Vzz_1e21_V_per_m2": 0.194, "asymmetry": 0.8, "Vzz_axis": "at 61° to its shortest bond (to Se)", "isotope": "27Al", "quadrupole_coupling_size_MHz": 0.689, "highest_NQR_line_MHz": 0.188}, "Al2": {"Vzz_1e21_V_per_m2": 0.36, "asymmetry": 0.05, "Vzz_axis": "at 76° to its shortest bond (to Se)", "isotope": "27Al", "quadrupole_coupling_size_MHz": 1.28, "highest_NQR_line_MHz": 0.383}, "Te1": {"Vzz_1e21_V_per_m2": -25.3, "asymmetry": 0.67}, "Te2": {"Vzz_1e21_V_per_m2": -24.1, "asymmetry": 0.78}, "Te3": {"Vzz_1e21_V_per_m2": -23.0, "asymmetry": 0.81}, "Se": {"Vzz_1e21_V_per_m2": -15.1, "asymmetry": 0.78}}}, "ground_state": {"method": "r²SCAN+rVV10", "program": "dft", "energy_above_hull_meV_per_atom": 10, "magnetic_order": "none"}, "notes_on_the_results": {"notes": ["By Löwdin's projections, Al1's p orbital along the axis of Vzz holds 0.60 electrons, and the two across it 0.59 each on average; Al2's p orbital along the axis of Vzz holds 0.62 electrons, and the two across it 0.60 each on average. These counts move charge from anions to cations, so they compare only between sites with like neighbours, and to about 0.03 electron. In our tests an imbalance of under 0.2 electron followed the gradient poorly.", "Where the asymmetry is near 1, Vzz's sign and axis say little."]}, "run_times": {"this_property": ["r²SCAN+rVV10 single point with electric field gradients (7 atoms, 180 k-points): 12 s on 16 vCPUs (AMD EPYC).", "r²SCAN+rVV10 single point (7 atoms, 180 k-points): 14 s on 16 vCPUs (AMD EPYC).", "Together these used 6.9 vCPU-minutes."]}}